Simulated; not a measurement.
{"material": "amorphous SiO₂/largely crystalline HfO₂ with an oxide layer of 75% Ho and 25% Gd", "family": "dipole layers between amorphous silica and largely crystalline hafnia", "design": {"dopant": "Ho", "codopant": "Gd", "share": 25}, "added_cations_1e14_per_cm2": {"Gd": 1.81, "Ho": 5.44}, "method": "Learned potentials made this structure. NEP89 quenched the two films, and PET-MAD relaxed them, and then, with every mass set to 25 u, melted the middle of the stack at 5000 K, held it at 3200 K for 4.5 ps, cooled it to 1400 K in 9 ps and then to 100 K, and relaxed it. r²SCAN in VASP at 420 eV (PAW, Γ point, dipole correction) then relaxed it for up to 12 steps, towards 0.12 eV/Å. Atoms tagged 0 stayed where the potentials put them, and those tagged 2 moved as one body. A threshold shift is the vacuum step of a blank, which is the same stack with a layer of HfO₂, less this stack's. The learned potential is poor for open 4f shells, so it melted Y in place of Gd, and only the DFT relaxation tells the two apart. There Gd is trivalent, with its 4f electrons held in the core, so their levels are left out of the gap. The learned potential is poor for open 4f shells, so it melted Y in place of Ho, and only the DFT relaxation tells the two apart. There Ho is trivalent, with its 4f electrons held in the core, so their levels are left out of the gap. Our DFT code has no PAW file of Eu, Gd or Yb with 4f in the core, so VASP calculated these cells. The undoped ones are our DFT code's.", "check_against_measurements": "This method missed its check: for six elements, differences between mean shifts were 0.32 V off, where 0.25 was allowed and predicting no change gives 0.44. That supports a large change's direction, and not its size. The other quantities are unchecked. Measured with Gd alone, in other stacks: about −0.35 V from a cap of unknown dose, though +0.11 V without the gate's silicon overlayer (Caraveo-Frescas et al., Applied Physics Letters, 2012). No measured shift was compared for Ho.", "limits": "There is no silicon channel, gate metal or fixed charge, and the layer was put at the interface by hand. The potentials have no explicit long-range electrostatics. PET-MAD's energies favour large dipoles more than r²SCAN's do, so it probably exaggerates differences between layers. The slab's free faces can set its gap. The melt's height is fixed by an assumed volume for each oxide, which the added thickness mostly repeats.", "note": "This is one small glass. Its step scatters from glass to glass by 0.6 to 1.2 V, depending on the layer, so only the mean of many is a prediction. A state's shares are of its weight inside VASP's PAW spheres, and another division would give other shares.", "caution": "Some of these results are doubtful; see the notes after them.", "zero_of_the_shifts": "The blank only adds HfO₂ to HfO₂, which should shift nothing, yet its vacuum step lies 0.26 ± 0.05 V from that of the stack with no layer, for an unknown cause. So the zero of these shifts is unsure by about that much, and those from the blank were mostly more negative than the measured ones. This layer's mean shift is negative from the blank and positive from the stack with no layer, so the calculation doesn't show which way it moves a threshold.", "threshold_shift_of_all_cells_V": {"mean": -0.245, "standard_error": 0.076, "cells": 127, "mean_from_the_stack_with_no_layer": 0.015}, "r2SCAN": {"vacuum_step_hafnia_less_silica_eV": -2.349, "slab_gap_eV": 3.389, "highest_filled_state_shares": {"O": 0.92, "Si": 0.0, "Hf": 0.0, "Ho": 0.08, "Gd": 0.0}, "lowest_empty_state_shares": {"O": 0.13, "Si": 0.0, "Hf": 0.86, "Ho": 0.01, "Gd": 0.0}, "threshold_shift_V": 1.059, "largest_force_left_eV_per_angstrom": 0.063, "dopants": {"Gd": {"effective_coordination_number": 5.44, "oxygen_bond_angstrom": 2.32, "share_of_its_oxygens_on_Si": 0.55, "share_of_its_oxygens_on_Hf": 0.45}, "Ho": {"effective_coordination_number": 4.65, "oxygen_bond_angstrom": 2.217, "share_of_its_oxygens_on_Si": 0.62, "share_of_its_oxygens_on_Hf": 0.38}}, "Si_O_Si_bridges": 39, "oxygens_on_one_Si": 18, "O_O_bonds": 0}, "structure_from_the_learned_potentials": {"cell_angstrom": [10.5, 10.5, 29.0], "elements": "O O O Si O Si Si Si Si O O O Si O O Si O O Si O Si O O Si O Si O Si O Si O O O O O Si O O Si O Si O O O O O O Si O O O O O O O Si O Si Si Si Si O Si O O O O O Si O O O O Hf O Hf Hf O O O O O O O O O Hf Hf O O O Hf O Hf O O O O Hf O Hf O O O Hf O Hf Hf O O O O Hf Hf Hf O Hf Hf O Hf O O O Hf Hf Hf O O O Hf O Hf O O O O O O O O Hf O O O O Ho Ho O O O O O O O Gd Ho Ho Ho O Gd O O Ho O", "tags": "10100111100101111100001100001000111111010101001000010001111010110101010022122122122221112121112222212211211121221221111211112212122111212111122211111111111111111111", "positions_angstrom": [[3.33, 5.671, 9.61], [8.64, 5.703, 7.486], [2.19, 9.777, 9.055], [5.654, 4.928, 6.676], [6.681, 10.021, 8.786], [5.219, 1.935, 9.206], [0.001, 7.587, 16.373], [2.061, 8.19, 12.201], [1.943, 5.01, 9.172], [6.353, 4.644, 8.123], [8.553, 8.902, 7.368], [2.962, 2.468, 12.043], [1.719, 0.686, 8.467], [7.879, 3.243, 12.46], [6.411, 6.257, 11.162], [9.299, 2.936, 13.261], [4.716, 0.541, 9.893], [10.274, 2.167, 12.282], [2.967, 1.622, 5.898], [2.766, 3.223, 5.587], [8.082, 9.222, 8.865], [2.188, 3.916, 7.956], [7.801, 7.722, 9.501], [2.517, 2.703, 10.499], [8.873, 7.211, 5.339], [7.969, 4.474, 8.333], [9.904, 9.843, 5.327], [2.728, 4.519, 6.54], [9.527, 7.211, 17.688], [0.227, 0.651, 5.868], [0.451, 7.987, 6.708], [4.494, 1.259, 5.404], [5.287, 3.728, 12.123], [9.15, 10.038, 9.74], [8.287, 4.964, 9.839], [2.917, 8.361, 9.278], [1.52, 1.52, 9.867], [6.252, 9.424, 11.413], [8.563, 2.838, 5.945], [3.895, 2.826, 9.596], [8.208, 5.837, 5.915], [6.48, 2.536, 10.096], [2.876, 1.287, 7.492], [6.209, 1.3, 12.399], [8.455, 3.114, 7.559], [5.592, 3.574, 5.811], [1.356, 9.606, 12.323], [9.53, 8.482, 6.154], [0.432, 0.506, 7.484], [6.58, 5.996, 5.868], [1.726, 0.815, 5.206], [2.2, 7.763, 10.617], [4.114, 5.325, 6.802], [0.811, 6.047, 8.495], [7.326, 1.817, 5.53], [6.82, 10.321, 12.652], [3.323, 4.896, 13.115], [3.929, 3.374, 13.033], [5.576, 9.682, 9.948], [1.43, 6.865, 7.243], [6.531, 2.736, 11.73], [1.761, 5.754, 6.092], [7.877, 6.454, 10.544], [1.557, 4.021, 10.41], [8.563, 4.352, 5.259], [3.56, 7.797, 12.802], [5.712, 1.647, 7.643], [4.513, 8.463, 9.675], [5.797, 2.002, 6.072], [8.943, 6.764, 11.706], [2.737, 7.598, 7.873], [9.898, 2.016, 5.564], [8.002, 3.06, 21.981], [9.476, 10.06, 23.365], [4.045, 8.245, 19.903], [9.477, 3.06, 23.366], [1.638, 8.309, 22.262], [9.303, 8.345, 19.931], [0.271, 4.808, 23.733], [2.751, 6.559, 21.978], [7.758, 4.724, 16.418], [5.472, 6.561, 21.784], [8.33, 1.311, 23.794], [3.079, 4.81, 23.792], [8.0, 6.563, 21.982], [6.585, 4.798, 20.144], [5.057, 3.012, 19.688], [2.732, 8.234, 18.228], [0.271, 8.31, 23.736], [9.055, 10.132, 17.975], [5.471, 10.06, 21.784], [4.951, 10.155, 19.718], [1.26, 8.532, 16.809], [0.03, 6.7, 19.618], [0.225, 3.059, 21.778], [5.52, 1.309, 23.741], [2.754, 3.06, 21.977], [8.331, 8.312, 23.794], [4.225, 3.058, 23.368], [4.0, 1.374, 19.811], [6.889, 1.311, 22.269], [3.078, 1.31, 23.791], [4.204, 8.013, 15.792], [1.064, 3.563, 17.808], [6.89, 4.811, 22.268], [6.453, 10.052, 18.342], [5.248, 6.552, 19.772], [10.365, 10.196, 19.729], [0.222, 10.058, 21.779], [6.63, 8.211, 20.128], [0.223, 6.56, 21.779], [8.332, 4.812, 23.793], [7.826, 8.431, 18.437], [6.887, 8.311, 22.271], [1.64, 4.808, 22.262], [1.183, 1.28, 19.98], [2.628, 4.718, 18.493], [0.068, 2.999, 19.555], [6.534, 1.33, 20.13], [4.222, 10.059, 23.369], [1.364, 8.574, 19.817], [4.025, 4.816, 19.998], [6.915, 8.376, 16.467], [5.587, 6.787, 16.482], [1.639, 1.31, 22.262], [9.476, 6.56, 23.365], [9.186, 1.342, 19.913], [5.52, 4.809, 23.738], [4.087, 3.519, 17.713], [4.223, 6.558, 23.368], [5.475, 3.059, 21.784], [7.716, 1.282, 18.424], [9.594, 8.335, 15.216], [9.052, 2.936, 18.0], [3.078, 8.31, 23.79], [4.093, 6.511, 17.95], [0.271, 1.311, 23.733], [6.512, 3.024, 18.225], [9.41, 5.008, 19.519], [6.729, 6.498, 18.254], [7.763, 4.637, 18.44], [2.75, 10.06, 21.978], [7.999, 10.061, 21.981], [5.519, 8.31, 23.743], [9.184, 2.106, 14.729], [8.48, 10.412, 15.085], [9.743, 6.592, 13.588], [8.459, 10.347, 12.8], [4.99, 5.363, 15.337], [0.494, 6.152, 15.688], [3.858, 9.866, 17.883], [1.238, 7.083, 13.094], [1.575, 6.442, 18.342], [4.33, 2.669, 14.418], [2.928, 6.524, 14.507], [4.389, 6.129, 11.36], [5.6, 3.339, 16.049], [10.276, 0.24, 11.401], [6.427, 9.897, 14.174], [9.875, 3.909, 16.077], [1.378, 4.63, 20.16], [6.961, 1.135, 16.356], [5.382, 9.972, 16.197], [9.778, 4.389, 13.878]]}, "structure_after_r2SCAN": {"cell_angstrom": [10.5, 10.5, 29.0], "elements": "O O O Si O Si Si Si Si O O O Si O O Si O O Si O Si O O Si O Si O Si O Si O O O O O Si O O Si O Si O O O O O O Si O O O O O O O Si O Si Si Si Si O Si O O O O O Si O O O O Hf O Hf Hf O O O O O O O O O Hf Hf O O O Hf O Hf O O O O Hf O Hf O O O Hf O Hf Hf O O O O Hf Hf Hf O Hf Hf O Hf O O O Hf Hf Hf O O O Hf O Hf O O O O O O O O Hf O O O O Ho Ho O O O O O O O Gd Ho Ho Ho O Gd O O Ho O", "tags": "10100111100101111100001100001000111111010101001000010001111010110101010022122122122221112121112222212211211121221221111211112212122111212111122211111111111111111111", "positions_angstrom": [[3.323, 5.647, 9.618], [8.64, 5.703, 7.486], [2.201, 9.791, 9.062], [5.654, 4.928, 6.676], [6.681, 10.021, 8.786], [5.163, 1.93, 9.179], [-0.264, 7.726, 16.217], [1.972, 8.24, 12.108], [1.928, 5.009, 9.166], [6.353, 4.644, 8.123], [8.553, 8.902, 7.368], [2.841, 2.441, 12.022], [1.719, 0.686, 8.467], [7.729, 3.31, 12.419], [6.346, 6.235, 11.138], [9.169, 3.023, 13.162], [4.686, 0.525, 9.857], [10.149, 2.242, 12.202], [2.967, 1.622, 5.898], [2.766, 3.223, 5.587], [8.082, 9.222, 8.865], [2.188, 3.916, 7.956], [7.704, 7.721, 9.444], [2.439, 2.7, 10.473], [8.873, 7.211, 5.339], [7.969, 4.474, 8.333], [9.904, 9.843, 5.327], [2.728, 4.519, 6.54], [9.247, 7.379, 17.524], [0.227, 0.651, 5.868], [0.451, 7.987, 6.708], [4.494, 1.259, 5.404], [5.141, 3.759, 12.11], [9.138, 10.018, 9.763], [8.265, 4.973, 9.84], [2.903, 8.369, 9.26], [1.449, 1.526, 9.846], [6.212, 9.43, 11.385], [8.563, 2.838, 5.945], [3.831, 2.796, 9.598], [8.208, 5.837, 5.915], [6.401, 2.574, 10.072], [2.876, 1.287, 7.492], [6.083, 1.34, 12.345], [8.455, 3.114, 7.559], [5.592, 3.574, 5.811], [1.337, 9.69, 12.197], [9.53, 8.482, 6.154], [0.432, 0.506, 7.484], [6.58, 5.996, 5.868], [1.726, 0.815, 5.206], [2.146, 7.745, 10.559], [4.114, 5.325, 6.802], [0.811, 6.047, 8.495], [7.326, 1.817, 5.53], [6.739, 10.379, 12.584], [3.141, 4.911, 13.043], [3.759, 3.398, 12.984], [5.553, 9.672, 9.911], [1.43, 6.865, 7.243], [6.395, 2.784, 11.692], [1.761, 5.754, 6.092], [7.795, 6.464, 10.486], [1.5, 4.03, 10.393], [8.563, 4.352, 5.259], [3.442, 7.796, 12.746], [5.712, 1.647, 7.643], [4.494, 8.446, 9.669], [5.797, 2.002, 6.072], [8.867, 6.869, 11.607], [2.737, 7.598, 7.873], [9.898, 2.016, 5.564], [7.594, 3.22, 21.758], [9.068, 10.219, 23.143], [3.698, 8.394, 19.714], [9.07, 3.219, 23.143], [1.23, 8.469, 22.04], [8.958, 8.517, 19.741], [-0.136, 4.967, 23.51], [2.344, 6.719, 21.755], [7.453, 4.896, 16.28], [5.064, 6.721, 21.561], [7.922, 1.47, 23.571], [2.671, 4.969, 23.569], [7.592, 6.722, 21.759], [6.222, 4.953, 19.942], [4.715, 3.166, 19.476], [2.445, 8.376, 18.051], [-0.137, 8.47, 23.513], [8.741, 10.281, 17.746], [5.063, 10.219, 21.562], [4.625, 10.307, 19.492], [0.986, 8.68, 16.651], [-0.296, 6.882, 19.409], [-0.183, 3.218, 21.555], [5.112, 1.468, 23.518], [2.346, 3.219, 21.754], [7.923, 8.471, 23.572], [3.817, 3.218, 23.145], [3.672, 1.523, 19.567], [6.481, 1.47, 22.047], [2.67, 1.47, 23.568], [4.033, 8.135, 15.592], [0.772, 3.691, 17.652], [6.482, 4.97, 22.045], [6.152, 10.205, 18.147], [4.902, 6.709, 19.56], [10.028, 10.34, 19.511], [-0.186, 10.218, 21.556], [6.26, 8.383, 19.92], [-0.185, 6.72, 21.556], [7.924, 4.972, 23.57], [7.503, 8.59, 18.254], [6.479, 8.47, 22.048], [1.233, 4.967, 22.04], [0.831, 1.436, 19.797], [2.308, 4.877, 18.325], [-0.258, 3.141, 19.369], [6.176, 1.479, 19.926], [3.814, 10.218, 23.146], [1.016, 8.723, 19.626], [3.675, 4.983, 19.817], [6.678, 8.513, 16.319], [5.376, 6.911, 16.296], [1.232, 1.469, 22.039], [9.068, 6.72, 23.142], [8.845, 1.453, 19.716], [5.112, 4.968, 23.515], [3.796, 3.698, 17.564], [3.815, 6.718, 23.145], [5.067, 3.218, 21.561], [7.389, 1.432, 18.235], [9.349, 8.445, 15.043], [8.729, 3.094, 17.877], [2.67, 8.469, 23.567], [3.8, 6.674, 17.737], [-0.137, 1.47, 23.51], [6.209, 3.168, 18.058], [9.086, 5.198, 19.318], [6.431, 6.653, 18.096], [7.446, 4.788, 18.282], [2.342, 10.219, 21.755], [7.592, 10.22, 21.758], [5.111, 8.469, 23.52], [9.03, 2.221, 14.647], [8.298, 10.547, 15.023], [9.596, 6.686, 13.465], [8.373, 10.451, 12.766], [4.758, 5.445, 15.223], [0.251, 6.273, 15.587], [3.583, 9.98, 17.671], [1.07, 7.195, 12.999], [1.288, 6.6, 18.189], [4.12, 2.701, 14.385], [2.709, 6.565, 14.44], [4.326, 6.142, 11.354], [5.354, 3.453, 15.931], [10.213, 0.303, 11.378], [6.316, 9.966, 14.098], [9.63, 4.057, 15.958], [1.028, 4.771, 19.959], [6.703, 1.297, 16.199], [5.148, 10.09, 15.989], [9.631, 4.499, 13.745]]}, "notes_on_the_results": {"known_limit": "Where our DFT code holds a lanthanide's 4f shell in the core, it uses pslibrary's PAW files with an added f projector. That projector was set by agreement with VASP, so a repeat in VASP isn't wholly independent. "}, "run_times": ["melt and quench of 2 cells with the learned potential PET-MAD, 64 runs (164 atoms): 2,476 to 5,236 s each on 4 vCPUs (AMD EPYC, Intel Xeon).", "r²SCAN relaxation in VASP, 128 runs (164 atoms): 1,748 to 6,874 s each on 16 vCPUs (AMD EPYC, Intel Xeon).", "HSE06 single point in VASP, 4 runs (164 atoms): 1,313 to 2,103 s each on 16 vCPUs (AMD EPYC, Intel Xeon)."]}